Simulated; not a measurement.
{"material": "amorphous La₆₂Al₃₈ oxynitride with 14% N", "family": "amorphous high-κ oxides", "design": {"base": "La", "second": "Al", "second_percent": 38, "third": null, "third_percent": 0, "fourth": null, "fourth_percent": 0, "nitrogen": 14}, "nominal_atomic_percent": {"Al": 15.82, "La": 25.81, "N": 8.17, "O": 50.19}, "method": "The learned potential PET-MAD-S 1.6 cooled 6 melts of about 100 atoms (starting temperature 3800 to 4000 K) at 84 to 88 K/ps, with its pressure corrected to DFT's, to 45% of their starting temperature, and then to 300 K in a few ps. r²SCAN+rVV10 then relaxed each glass's atoms and volume at 0 K. Springs kept the hot anions from pairing. So fast a quench leaves more disorder than a real glass has, and the composition may really crystallise or unmix. VASP then calculated the cells in r²SCAN+rVV10 at one k-point, without spin. A cell counts as relaxed if no force is over 0.15 eV/Å. A learned potential proposes how the ions follow a strain or a field, and directions in which it slides are pinned. That can leave one cell's modulus a fifth too high. The moduli are Voigt's averages, an upper bound. Neighbours are counted within 1.32 times the cation's usual distance to its three nearest anions, and their means are over the cations. The mean bond length averages each kind of bond's median. The formation energy is from the elements' crystals and molecules, whose runs had their own cutoff and k-meshes, with no correction. The electrons' responses are plain r²SCAN's. The spectrum is of independent electrons on a finer mesh, with the empty bands raised by HSE06's shift. Tauc's line is fitted where α is 30,000 to 200,000 per cm, and no gap is given where it ends well below the cells' lowest transitions. The index is at 633 nm, from ε∞ in a finite field, with that spectrum's dispersion.", "check_against_measurements": {"summary": "Against measurements on dense films and bulk glasses of oxides and oxynitrides, this method's mean error, and its root-mean-square error in a change, were: density 1% low and 5% (45 cases); Young's modulus 18% low and 21% (29 cases); index 1% high and 3% (34 cases); dielectric constant κ 3% low and 37% (76 cases); Tauc gap 13% low and 23% (31 cases, and 1 with no value). Over amorphous materials of all sorts, they were 1% high and 2% for 50 bond lengths, and 1% high and 13% for 53 coordination numbers. No formation energy or thermal conductivity was compared.", "properties": {"density": {"bar": "met", "least_change_taken_as_resolved": "12%"}, "Young's modulus": {"bar": "missed, with an error in a change of 21% (23% among films), against a bar of 11% and 64% for predicting no change", "least_change_taken_as_resolved": "26%"}, "refractive index": {"bar": "missed, with an error in a change of 4.1% among films, against a bar of 3.5% and 19% for predicting no change", "least_change_taken_as_resolved": "7%"}, "dielectric constant κ": {"bar": "missed, with an error in a change of 37% (45% among films), against a bar of 15% and 90% for predicting no change", "least_change_taken_as_resolved": "57%"}, "Tauc gap": {"bar": "missed, with an error in a change of 23%, against a bar of 9% and 39% for predicting no change", "least_change_taken_as_resolved": "26%"}, "mean bond length": {"bar": "missed, with an error in a change of 2.7% among films, against a bar of 2% and 22% for predicting no change", "least_change_taken_as_resolved": "4%"}, "mean coordination number": {"bar": "missed, with an error in a change of 13% (15% among films), against a bar of 10% and 69% for predicting no change", "least_change_taken_as_resolved": "17%"}}}, "known_limit": "In the comparison with measurements, five of nine films with much La or Zr had a calculated κ of 1.6 to 1.8 times the measured one, though two of LaLuO₃ had a third too little. So a rise in κ that comes from adding either may not be real.", "density_g_per_cm3": {"mean": 5.371, "standard_error": 0.021, "cells": 6}, "youngs_modulus_gpa": {"mean": 91.161, "standard_error": 2.522, "cells": 5}, "refractive_index": {"mean": 2.05, "standard_error": 0.006, "cells": 4}, "static_dielectric_constant": {"mean": 21.942, "standard_error": 0.77, "cells": 4}, "tauc_gap_ev": {"mean": 3.814, "standard_error": 0.093, "cells": 4}, "mean_coordination": {"mean": 5.566, "standard_error": 0.052, "cells": 6}, "mean_bond_length_angstrom": {"mean": 2.3, "standard_error": 0.004, "cells": 6}, "formation_energy_ev_per_atom": {"mean": -3.225, "standard_error": 0.008, "cells": 6}, "reuss_lower_bound_on_youngs_modulus_gpa": 86.468, "neighbours": {"Al": {"N": {"number": 0.842, "median_distance_angstrom": 1.845}, "O": {"number": 3.221, "median_distance_angstrom": 1.776}}, "La": {"N": {"number": 0.821, "median_distance_angstrom": 2.51}, "O": {"number": 5.66, "median_distance_angstrom": 2.493}}, "N": {"Al": {"number": 1.633, "median_distance_angstrom": 1.845}, "La": {"number": 2.612, "median_distance_angstrom": 2.51}}, "O": {"Al": {"number": 1.01, "median_distance_angstrom": 1.776}, "La": {"number": 2.914, "median_distance_angstrom": 2.493}}}, "spectrum": {"note": "Near and below the gap it includes the defect states that so fast a quench leaves.", "photon_energy_ev": [2.8, 3.3, 3.8, 4.3, 4.8, 5.3, 5.8, 6.3, 6.8], "epsilon_2": [0.0, 0.0, 0.018, 0.251, 0.585, 1.232, 1.874, 2.471, 3.318]}, "notes_on_the_results": {"remarks": ["Cell 1 gave no elastic constants. They came out unstable, which this method's noise can cause.", "HSE06's highest filled and lowest empty levels at Γ, which may be a defect's, lie 3.95, 3.82, 3.51, 3.67 eV apart in the cells. It puts the six levels on each side of the gap 0.93 eV further apart, on average, than r²SCAN does.", "Tauc's line is fitted to the cells' mean r²SCAN spectrum of independent electrons, raised by that much, where α is 30,000 to 200,000 cm⁻¹. α first reaches 10,000 cm⁻¹ at 4.05 eV and 100,000 cm⁻¹ at 5.10 eV.", "The cells' own indices are 2.042, 2.039, 2.066, 2.053, and those cells' mean density is 5.403 g/cm³."]}, "run_times": ["melt and quench on the learned potential PET-MAD-S 1.6 (with VASP's single points, to correct its pressure), 6 runs (96 to 103 atoms): 6,187 to 7,664 s each on 4 vCPUs (AMD EPYC).", "r²SCAN+rVV10 relaxation in VASP, 6 runs (96 to 103 atoms): 611 to 2,193 s each on 16 vCPUs (AMD EPYC, Intel Xeon).", "r²SCAN response to a field in VASP, 4 runs (101 to 103 atoms): 2,767 to 4,027 s each on 16 vCPUs (AMD EPYC).", "r²SCAN+rVV10 force constants in VASP, 4 runs (101 to 103 atoms): 968 to 1,202 s each on 16 vCPUs (AMD EPYC).", "r²SCAN+rVV10 elastic constants in VASP, with no result: 1,428 s on 16 vCPUs (AMD EPYC).", "HSE06 levels in VASP, 4 runs (101 to 103 atoms): 322 to 418 s each on 16 vCPUs (AMD EPYC, Intel Xeon).", "r²SCAN optical spectrum in VASP, 4 runs (101 to 103 atoms): 1,152 to 1,292 s each on 16 vCPUs (AMD EPYC).", "r²SCAN+rVV10 elastic constants in VASP, 5 runs (96 to 103 atoms): 1,588 to 3,467 s each on 16 vCPUs (AMD EPYC)."]}